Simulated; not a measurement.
{"formula": "RbGe3TaO9", "space_group": "P-6c2", "property": "band gap under pressure", "method": {"name": "r²SCAN, from cells of slightly less and more volume with the shape and atoms relaxed, at 0 K", "program": "dft", "known_error": "In our tests of r²SCAN on nine mostly stiff crystals without moments, the gap's dE/d ln V was on average 1.0 eV from the measured one and its dE/dP 7 meV per GPa, though a soft crystal's error per GPa can be many times that."}, "notes": ["The slopes leave out spin–orbit coupling, which can change them.", "The remaining notes are on the crystal's structure and ground state.", "In a wide-gap oxide of Ti, V, Nb, Ta, Mo or W, the gap in r²SCAN is typically 0 to 15% below the measured edge of absorption, by our tests."], "structure": {"cell": {"a": 7.071, "c": 10.194}, "sites": [["Rb", "2a", 0, 0, 0], ["Ge", "6k", 0.4539, 0.0441, 0.25], ["Ta", "2c", "1/3", "2/3", 0], ["O", "6k", 0.4031, 0.2641, 0.25], ["O", "12l", 0.1059, 0.4355, 0.1104]], "relaxed_in": "r²SCAN", "starting_structure": "a measured one from the Crystallography Open Database"}, "values": {"gap_slope_with_pressure_meV_per_GPa": 60.5, "gap_slope_with_log_volume_eV": -4.25, "least_direct_gap_slope_with_log_volume_eV": -4.65, "hydrostatic_bulk_modulus_GPa": 70.3}, "ground_state": {"method": "r²SCAN", "program": "dft", "energy_above_hull_meV_per_atom": 7, "band_gap_eV": 4.35, "band_gap_with_spin_orbit_eV": 4.35, "magnetic_order": "none"}, "notes_on_the_results": {"notes": ["With 2% less and more volume (steps of 0.02 in ln V), and the shape and atoms relaxed, the pressure changes by +1.48 and −1.33 GPa, which is a bulk modulus of 70.3 GPa. Each 1% of volume changes a by 0.43% and c by 0.14%.", "The r²SCAN gap changes by +84 meV when squeezed and by −87 meV when stretched, so dE/d ln V is −4.25 eV and dE/dP is 60.5 meV per GPa.", "The least direct gap changes by +91 meV when squeezed and by −95 meV when stretched, so its dE/d ln V is −4.65 eV and its dE/dP is 66.2 meV per GPa."]}, "run_times": {"this_property": ["r²SCAN relaxation in a fixed cell, 5 runs (28 atoms, 108 k-points): from 15 s (2 steps) to 30 s (5 steps) on 16 vCPUs (AMD EPYC), summing to 1.9 min.", "r²SCAN single point with band energies, 3 runs (28 atoms, 48 k-points, bands at 25 k-points): 11 to 12 s each on 16 vCPUs (AMD EPYC), summing to 34 s.", "Together these used 40 vCPU-minutes."]}}